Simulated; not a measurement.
{"formula": "Y2FeSi4", "space_group": "Amm2", "property": "magnetic moments under pressure", "method": {"name": "r²SCAN, from cells of slightly less and more volume with the shape and atoms relaxed, at 0 K", "program": "dft", "known_error": "In our tests of r²SCAN on three strongly magnetic metals, the net moment's fall with pressure was within 12% of the measured one in two of them, but three times too small in YFe₂, and in 29 crystals whose d ln m/d ln V was 1 or more, another meta-GGA found no magnetic order in half, and typically differed by a factor of two in the rest."}, "notes": ["The remaining notes are on the crystal's structure and ground state.", "r²SCAN puts the magnetic metals Cr, Fe and Co too low in energy beside many of their compounds, so one that has been made can seem unstable, most of all where that element is among its competing phases.", "r²SCAN can give a metal moments that are too large, or that the real one lacks, and can choose the wrong order."], "values": {"log_moment_slope_with_log_volume": 3.71, "hydrostatic_bulk_modulus_GPa": 80.1}, "structure": {"cell": {"a": 3.947, "b": 4.1, "c": 15.674}, "sites": [["Y", "2a", 0, 0, 0], ["Y", "2b", 0.5, 0, 0.2084], ["Fe", "2a", 0, 0, 0.7963], ["Si", "2a", 0, 0, 0.358], ["Si", "2a", 0, 0, 0.6502], ["Si", "2b", 0.5, 0, 0.5561], ["Si", "2b", 0.5, 0, 0.8613]], "relaxed_in": "r²SCAN", "starting_structure": "a calculated one from the Alexandria database"}, "ground_state": {"method": "r²SCAN", "program": "dft", "energy_above_hull_meV_per_atom": 71, "magnetic_order": "antiferromagnetic"}, "notes_on_the_results": {"notes": ["With 2% less and more volume (steps of 0.02 in ln V), and the shape and atoms relaxed, in the same magnetic order, the pressure changes by +1.65 and −1.55 GPa, which is a bulk modulus of 80.1 GPa. Each 1% of volume changes a by 0.16%, b by 0.26% and c by 0.59%.", "The integral of the spin density's size, which is 0.31 μB per atom, changes by −8.02% when squeezed and by +6.84% when stretched, so d ln m/d ln V is 3.71."]}, "run_times": {"this_property": ["r²SCAN relaxation in a fixed cell, 8 runs (14 atoms, 384 k-points, spin-polarised): from 54 s (2 steps) to 2.9 min (5 steps) on 16 vCPUs (Intel Xeon), summing to 14 min."]}}